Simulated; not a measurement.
{"material": "amorphous Hf₈₉Mg₁₁ oxide", "family": "amorphous high-κ oxides", "design": {"base": "Hf", "second": "Mg", "second_percent": 11, "third": null, "third_percent": 0, "fourth": null, "fourth_percent": 0, "nitrogen": 0}, "nominal_atomic_percent": {"Hf": 30.8, "Mg": 3.81, "O": 65.4}, "method": "One cell of this glass, which learned potentials quenched from the melt and DFT then relaxed. One cell's values scatter about the glass's. Springs kept the hot anions from pairing. So fast a quench leaves more disorder than a real glass has, and the composition may really crystallise or unmix. VASP then calculated the cells in r²SCAN+rVV10 at one k-point, without spin. A cell counts as relaxed if no force is over 0.15 eV/Å. A learned potential proposes how the ions follow a strain or a field, and directions in which it slides are pinned. That can leave one cell's modulus a fifth too high. The moduli are Voigt's averages, an upper bound. Neighbours are counted within 1.32 times the cation's usual distance to its three nearest anions, and their means are over the cations. The mean bond length averages each kind of bond's median. The formation energy is from the elements' crystals and molecules, whose runs had their own cutoff and k-meshes, with no correction. The electrons' responses are plain r²SCAN's. The spectrum is of independent electrons on a finer mesh, with the empty bands raised by HSE06's shift. Tauc's line is fitted where α is 30,000 to 200,000 per cm, and no gap is given where it ends well below the cells' lowest transitions. The index is at 633 nm, from ε∞ in a finite field, with that spectrum's dispersion.", "check_against_measurements": {"summary": "Against measurements on dense films and bulk glasses of oxides and oxynitrides, this method's mean error, and its root-mean-square error in a change, were: density 1% low and 5% (45 cases); Young's modulus 18% low and 21% (29 cases); index 1% high and 3% (34 cases); dielectric constant κ 3% low and 37% (76 cases); Tauc gap 13% low and 23% (31 cases, and 1 with no value). Over amorphous materials of all sorts, they were 1% high and 2% for 50 bond lengths, and 1% high and 13% for 53 coordination numbers. No formation energy or thermal conductivity was compared.", "properties": {"density": {"bar": "met", "least_change_taken_as_resolved": "12%"}, "Young's modulus": {"bar": "missed, with an error in a change of 21% (23% among films), against a bar of 11% and 64% for predicting no change", "least_change_taken_as_resolved": "26%"}, "refractive index": {"bar": "missed, with an error in a change of 4.1% among films, against a bar of 3.5% and 19% for predicting no change", "least_change_taken_as_resolved": "7%"}, "dielectric constant κ": {"bar": "missed, with an error in a change of 37% (45% among films), against a bar of 15% and 90% for predicting no change", "least_change_taken_as_resolved": "57%"}, "Tauc gap": {"bar": "missed, with an error in a change of 23%, against a bar of 9% and 39% for predicting no change", "least_change_taken_as_resolved": "26%"}, "mean bond length": {"bar": "missed, with an error in a change of 2.7% among films, against a bar of 2% and 22% for predicting no change", "least_change_taken_as_resolved": "4%"}, "mean coordination number": {"bar": "missed, with an error in a change of 13% (15% among films), against a bar of 10% and 69% for predicting no change", "least_change_taken_as_resolved": "17%"}}}, "atoms_in_the_cell": {"Hf": 31, "Mg": 4, "O": 66}, "density_g_per_cm3": 9.36, "youngs_modulus_gpa": 165.312, "mean_coordination": 6.543, "mean_bond_length_angstrom": 2.118, "formation_energy_ev_per_atom": -3.655, "static_dielectric_constant": 20.759, "refractive_index": 2.105, "tauc_gap_ev": 5.173, "bulk_modulus_gpa": 153.908, "shear_modulus_gpa": 62.572, "electronic_dielectric_constant": 4.3, "hse06_gap_between_levels_at_gamma_ev": 5.094, "failures": [], "structure_from_the_learned_potential": {"cubic_cell_side_angstrom": 10.617, "positions_angstrom": {"Hf": [[8.508, 0.615, 6.939], [4.935, 9.475, 6.475], [2.492, 2.757, 9.531], [9.95, 8.637, 8.59], [4.112, 9.712, 3.038], [2.005, 10.32, 8.315], [10.554, 5.707, 7.805], [5.545, 4.865, 5.005], [2.364, 4.972, 4.569], [7.722, 6.969, 6.057], [9.819, 6.791, 0.833], [4.68, 1.951, 7.503], [0.811, 9.856, 5.298], [7.898, 10.136, 0.199], [8.621, 9.52, 3.32], [9.585, 2.972, 9.698], [7.093, 4.449, 1.969], [0.948, 3.559, 1.73], [6.364, 2.309, 10.329], [6.095, 7.485, 0.735], [4.292, 10.335, 10.448], [6.131, 1.62, 4.622], [9.496, 5.176, 4.13], [2.709, 1.661, 4.065], [2.286, 7.161, 10.439], [0.905, 10.516, 0.922], [2.513, 7.199, 6.644], [3.922, 4.975, 1.667], [0.905, 2.909, 6.663], [4.566, 5.821, 8.324], [9.489, 1.922, 4.091]], "Mg": [[7.511, 3.631, 7.046], [7.047, 8.235, 8.623], [7.805, 5.502, 9.553], [1.103, 7.527, 2.974]], "O": [[2.815, 3.391, 2.861], [2.396, 10.198, 3.993], [4.263, 10.548, 8.206], [2.298, 1.677, 7.681], [6.105, 0.579, 0.675], [4.18, 1.004, 5.664], [10.288, 4.736, 0.579], [0.277, 6.843, 9.627], [6.12, 3.435, 3.573], [0.004, 9.08, 3.675], [4.334, 7.705, 7.47], [9.834, 6.709, 2.815], [10.143, 3.443, 5.238], [9.479, 5.914, 5.978], [8.918, 4.484, 8.349], [8.826, 3.588, 2.925], [8.295, 9.915, 8.516], [9.356, 0.041, 5.172], [0.562, 7.62, 7.21], [4.129, 6.193, 10.502], [2.309, 6.293, 1.729], [3.946, 3.792, 8.342], [4.539, 8.64, 1.373], [4.1, 5.393, 3.695], [5.556, 3.13, 6.013], [7.319, 8.856, 1.832], [6.25, 6.557, 9.381], [0.632, 1.8, 2.815], [2.501, 6.248, 8.531], [7.799, 3.789, 0.058], [7.395, 5.575, 4.371], [5.732, 5.974, 2.036], [0.729, 4.765, 3.387], [9.714, 2.009, 7.786], [0.885, 8.339, 1.116], [4.66, 0.991, 3.247], [7.996, 2.259, 5.634], [0.428, 9.913, 9.69], [1.941, 7.038, 4.695], [2.336, 0.77, 10.031], [0.108, 10.125, 7.264], [4.834, 8.809, 4.619], [5.468, 3.643, 1.003], [2.909, 8.898, 9.664], [2.516, 3.96, 0.457], [0.806, 3.765, 8.617], [0.476, 2.167, 0.2], [8.332, 1.422, 10.192], [4.443, 1.832, 9.764], [2.523, 9.298, 6.526], [6.456, 0.406, 6.401], [6.431, 5.456, 6.86], [7.898, 6.166, 0.871], [2.583, 3.141, 5.44], [6.628, 8.453, 6.811], [7.718, 0.816, 3.461], [8.826, 8.29, 10.356], [1.244, 5.024, 6.419], [2.882, 10.506, 1.507], [8.08, 8.211, 4.614], [9.515, 10.39, 1.513], [8.654, 7.108, 7.996], [0.942, 1.254, 5.287], [3.85, 5.582, 6.162], [6.568, 2.408, 8.307], [6.081, 9.127, 10.004]]}}, "structure_relaxed_by_dft": {"cubic_cell_side_angstrom": 10.586, "positions_angstrom": {"Hf": [[8.486, 0.615, 6.914], [4.915, 9.455, 6.456], [2.499, 2.76, 9.493], [9.922, 8.625, 8.571], [4.101, 9.674, 3.019], [1.987, 10.304, 8.29], [10.546, 5.69, 7.797], [5.52, 4.844, 4.996], [2.351, 4.963, 4.549], [7.7, 6.937, 6.063], [9.793, 6.778, 0.837], [4.669, 1.942, 7.472], [0.808, 9.805, 5.277], [7.87, 10.112, 0.205], [8.595, 9.479, 3.313], [9.56, 2.963, 9.673], [7.074, 4.439, 1.96], [0.942, 3.552, 1.724], [6.344, 2.3, 10.297], [6.074, 7.461, 0.736], [4.277, 10.304, 10.408], [6.106, 1.612, 4.598], [9.461, 5.161, 4.127], [2.687, 1.642, 4.037], [2.276, 7.152, 10.414], [0.899, 10.522, 0.935], [2.509, 7.186, 6.629], [3.911, 4.953, 1.657], [0.908, 2.898, 6.635], [4.555, 5.807, 8.301], [9.458, 1.909, 4.065]], "Mg": [[7.505, 3.625, 7.021], [7.028, 8.213, 8.604], [7.792, 5.488, 9.525], [1.11, 7.514, 2.955]], "O": [[2.802, 3.38, 2.834], [2.391, 10.143, 3.98], [4.249, 10.514, 8.185], [2.307, 1.679, 7.652], [6.077, 0.57, 0.68], [4.159, 0.98, 5.651], [10.254, 4.719, 0.561], [0.277, 6.839, 9.605], [6.11, 3.426, 3.562], [0.009, 9.063, 3.634], [4.327, 7.687, 7.459], [9.819, 6.69, 2.815], [10.12, 3.423, 5.211], [9.467, 5.89, 5.973], [8.903, 4.476, 8.322], [8.806, 3.567, 2.905], [8.26, 9.894, 8.495], [9.33, 0.032, 5.144], [0.561, 7.61, 7.193], [4.111, 6.174, 10.468], [2.276, 6.258, 1.733], [3.947, 3.791, 8.315], [4.488, 8.597, 1.352], [4.089, 5.362, 3.677], [5.539, 3.112, 5.995], [7.276, 8.824, 1.84], [6.233, 6.529, 9.356], [0.654, 1.763, 2.8], [2.478, 6.228, 8.503], [7.778, 3.779, 0.053], [7.375, 5.55, 4.368], [5.715, 5.954, 2.032], [0.716, 4.737, 3.38], [9.695, 2.004, 7.758], [0.887, 8.323, 1.108], [4.633, 0.991, 3.235], [7.983, 2.252, 5.611], [0.417, 9.908, 9.671], [1.924, 7.027, 4.681], [2.331, 0.78, 10.007], [0.09, 10.101, 7.238], [4.817, 8.771, 4.603], [5.446, 3.63, 0.998], [2.886, 8.879, 9.622], [2.501, 3.957, 0.446], [0.808, 3.757, 8.594], [0.465, 2.145, 0.212], [8.307, 1.417, 10.166], [4.434, 1.826, 9.719], [2.521, 9.278, 6.511], [6.43, 0.416, 6.386], [6.402, 5.436, 6.853], [7.878, 6.148, 0.871], [2.581, 3.127, 5.409], [6.617, 8.441, 6.788], [7.673, 0.802, 3.454], [8.781, 8.267, 10.33], [1.25, 5.004, 6.397], [2.871, 10.495, 1.51], [8.082, 8.155, 4.605], [9.473, 10.365, 1.516], [8.632, 7.089, 7.985], [0.947, 1.235, 5.283], [3.837, 5.576, 6.139], [6.568, 2.409, 8.279], [6.048, 9.095, 9.973]]}}, "run_times": ["melt and quench on the learned potential PET-MAD-S 1.6 (with VASP's single points, to correct its pressure), 6 runs (99 to 101 atoms): 2,919 to 16,110 s each on 4 vCPUs (AMD EPYC, Intel Xeon).", "r²SCAN+rVV10 relaxation in VASP, 6 runs (99 to 101 atoms): 345 to 684 s each on 16 vCPUs (AMD EPYC, Intel Xeon).", "r²SCAN response to a field in VASP, 4 runs (99 to 101 atoms): 1,094 to 2,966 s each on 16 vCPUs (AMD EPYC, Intel Xeon).", "r²SCAN+rVV10 force constants in VASP, 4 runs (99 to 101 atoms): 658 to 938 s each on 16 vCPUs (AMD EPYC).", "r²SCAN+rVV10 elastic constants in VASP, 6 runs (99 to 101 atoms): 872 to 1,685 s each on 16 vCPUs (AMD EPYC, Intel Xeon).", "HSE06 levels in VASP, 4 runs (99 to 101 atoms): 220 to 471 s each on 16 vCPUs (AMD EPYC).", "r²SCAN optical spectrum in VASP, 4 runs (99 to 101 atoms): 482 to 913 s each on 16 vCPUs (AMD EPYC, Intel Xeon)."]}